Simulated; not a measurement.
{"guest": "Ni", "face": "NiSi₂(111)", "about": "Ni in place of Si, from the face inwards. That bears on whether it gathers at the face of a growing film of NiSi2, or is buried in it. The face was cut from the crystal with a = 5.44 Å, with Si outermost.", "method": "Plane-wave PAW DFT in VASP 6.6.1, with its usual datasets at 450 eV. rev-vdW-DF2 made the structures, from the proposals of the learned potential PET-MAD. RPBE, BEEF-vdW and r²SCAN+rVV10 are single points on those, with all lengths scaled to each one's own lattice. The face is an ideal one, in a small cell with no other defect, and energies are electronic unless they say otherwise. The slab is Ni16Si32, 10.9 Å thick with its lowest 16 atoms held, in a cell of 0.51 nm² by 24.5 Å. Its k-mesh is 3×3 for structures and 5×5 for energies, which are extrapolated from a Gaussian smearing of 0.2 eV, and have a dipole correction. The slab's runs have no spin, and each state was tested for a magnet from one start in rev-vdW-DF2. Against rev-vdW-DF2's, lengths are +0.8% in RPBE, +0.3% in BEEF-vdW, -1.0% in r²SCAN+rVV10. The guest is counted from ferromagnetic solid Ni, and the atom that it replaces from solid Si, which needn't be in equilibrium with this compound.", "search": "One Si atom was replaced in each of 4 of its planes. At each site, PET-MAD relaxed 32 starts up to 1.5 Å off the site, and DFT the lowest one or two that stayed within 2.4 Å of it and left the other atoms on theirs. Any structure in which whole planes of the film had slid was set aside, even if lower, since these values are for the unfaulted film. The guest may be lower between the atoms, on top of the face, or where a neighbour has filled the site, none of which is sought here, and nor is any barrier.", "known_errors": ["Our check against measurements, mostly quoted ones, had only lone atoms in pure metals, with no halogen and only two on a lattice site. It added the interstitials' zero-point energies. For the deepest H's energy against the enthalpy of solution in the bulk, in 14 cases (H), rev-vdW-DF2 was off by a mean 0.11 eV (24% of their mean size), and by 21% in the changes between them, which met our mark. The first figure is 42% in RPBE, 52% in BEEF-vdW and 23% in r²SCAN+rVV10. For the face's state against the deepest, beside the enthalpy of segregation, in 15 cases (C, S, Si and H), rev-vdW-DF2 was off by a mean 0.29 eV (23% of their mean size), and by 56% in the changes between them, which missed our mark. The first figure is 25% in RPBE, 25% in BEEF-vdW and 30% in r²SCAN+rVV10. Those on a lattice site were off by 0.70 eV (50%) and 0.75 eV (79%), against measurements that we had marked beforehand as weak.", "In random samples, the differences between a case's states and tops moved by a mean 0.01 eV (1% of their mean size) and at most 0.10 eV, in 174 cases, with two more k-points each way in rev-vdW-DF2. Lone atoms' formation energies then moved by a mean 0.01 eV (1% of their mean size) and at most 0.14 eV, in 171 cases. The Bader charges' grid wasn't tested.", "Our DFT code, a second code with its own datasets, differed on the energies between states and tops by a mean 0.02 eV (1% of their mean size) and at most 0.14 eV, in 122 cases, and in r²SCAN+rVV10 by a mean 0.02 eV (1% of their mean size) and at most 0.15 eV, in 122 cases. It didn't repeat the formation energies.", "On lattice sites, a larger slab moved those differences in rev-vdW-DF2 by a mean 0.11 eV (13% of their mean size) and at most 0.53 eV, in 18 cases, and the formation energies by a mean 0.09 eV (5% of their mean size) and at most 0.59 eV, in 20 cases.", "Between the atoms, a larger slab moved those differences in rev-vdW-DF2 by a mean 0.08 eV (4% of their mean size) and at most 0.37 eV, in 9 cases, and the formation energies by a mean 0.05 eV (4% of their mean size) and at most 0.20 eV, in 9 cases.", "With three times the starts, on the same potential, 1 of 119 states and 1 of 15 tops were new or over 0.05 eV lower."], "sites": [{"site_under_the_outermost_atoms_Å": 0.0, "the_guest_lies": "beside or over the vacancy, rather than in it", "formation_energy_eV": {"rev-vdW-DF2": 0.66, "RPBE": 0.45, "BEEF-vdW": 0.39, "r²SCAN+rVV10": 0.77, "range": "0.38 eV, 67% of their mean size", "signs": "agree"}, "energy_over_that_at_4.6_Å_eV": {"rev-vdW-DF2": 1.12, "RPBE": 0.86, "BEEF-vdW": 0.84, "r²SCAN+rVV10": 1.11, "range": "0.28 eV, 28% of their mean size", "signs": "agree"}, "in_rev-vdW-DF2": {"move_off_the_site_Å": 2.17, "height_over_the_clean_face's_outermost_atoms_Å": -2.17, "nearest_neighbours_Å": {"Si": [2.42, 2.43, 2.43, 2.45, 2.45, 2.45, 2.48], "Ni": [2.66, 2.67, 2.67, 2.75, 2.76, 2.76]}, "bader_charge_e": -0.14, "largest_move_of_a_film_atom_Å": 0.16, "it_and_its_neighbours_Å": "Ni 0.00 0.00 -2.17; Si -1.96 -1.13 -1.29; Si 0.00 2.26 -1.29; Si 1.96 -1.13 -1.29; Si -1.98 1.14 -3.06; Si 1.98 1.14 -3.05; Si 0.00 -2.28 -3.05; Si 0.00 0.00 -4.66; Ni -1.97 1.14 -0.78; Ni 0.00 -2.28 -0.78; Ni 1.97 1.14 -0.78; Ni 0.00 2.22 -3.80; Ni 1.92 -1.11 -3.80; Ni -1.92 -1.11 -3.80"}}, {"site_under_the_outermost_atoms_Å": 1.4, "the_guest_lies": "in the site", "formation_energy_eV": {"rev-vdW-DF2": -0.09, "RPBE": -0.08, "BEEF-vdW": -0.1, "r²SCAN+rVV10": 0.06, "range": "0.16 eV, of values near zero", "signs": "differ"}, "energy_over_that_at_4.6_Å_eV": {"rev-vdW-DF2": 0.37, "RPBE": 0.33, "BEEF-vdW": 0.35, "r²SCAN+rVV10": 0.4, "range": "0.07 eV, 19% of their mean size", "signs": "agree"}, "in_rev-vdW-DF2": {"move_off_the_site_Å": 0.13, "height_over_the_clean_face's_outermost_atoms_Å": -1.57, "nearest_neighbours_Å": {"Ni": [2.45, 2.5, 2.5, 2.5], "Si": [2.47, 2.48, 2.48, 2.58, 2.58, 2.58]}, "bader_charge_e": -0.17, "largest_move_of_a_film_atom_Å": 0.21, "it_and_its_neighbours_Å": "Ni 0.00 0.00 -1.57; Ni 0.00 0.00 -4.02; Si -1.81 -1.04 -2.90; Si 1.81 -1.04 -2.90; Si 0.00 2.09 -2.90; Ni 2.00 -1.15 -0.60; Ni -2.00 -1.15 -0.60; Ni 0.00 2.30 -0.60; Si 1.85 1.07 -0.12; Si -1.85 1.07 -0.11; Si 0.00 -2.13 -0.11"}}, {"site_under_the_outermost_atoms_Å": 3.0, "the_guest_lies": "in the site", "formation_energy_eV": {"rev-vdW-DF2": -0.22, "RPBE": -0.19, "BEEF-vdW": -0.24, "r²SCAN+rVV10": -0.12, "range": "0.12 eV, 62% of their mean size", "signs": "agree"}, "energy_over_that_at_4.6_Å_eV": {"rev-vdW-DF2": 0.24, "RPBE": 0.22, "BEEF-vdW": 0.22, "r²SCAN+rVV10": 0.22, "range": "0.02 eV, 9% of their mean size", "signs": "agree"}, "in_rev-vdW-DF2": {"move_off_the_site_Å": 0.01, "height_over_the_clean_face's_outermost_atoms_Å": -3.04, "nearest_neighbours_Å": {"Ni": [2.48, 2.48, 2.48, 2.53], "Si": [2.57, 2.57, 2.57, 2.58, 2.58, 2.59]}, "bader_charge_e": -0.09, "largest_move_of_a_film_atom_Å": 0.21, "it_and_its_neighbours_Å": "Ni 0.00 0.00 -3.04; Ni -2.01 1.16 -3.90; Ni 0.00 -2.32 -3.90; Ni 2.01 1.16 -3.90; Ni 0.00 0.00 -0.51; Si 0.00 -2.10 -1.57; Si -1.82 1.05 -1.57; Si 1.82 1.05 -1.57; Si -1.83 -1.06 -4.52; Si 0.00 2.11 -4.52; Si 1.83 -1.06 -4.52"}}, {"site_under_the_outermost_atoms_Å": 4.6, "the_guest_lies": "in the site", "formation_energy_eV": {"rev-vdW-DF2": -0.46, "RPBE": -0.41, "BEEF-vdW": -0.45, "r²SCAN+rVV10": -0.34, "range": "0.12 eV, 29% of their mean size", "signs": "agree"}, "in_rev-vdW-DF2": {"move_off_the_site_Å": 0.03, "height_over_the_clean_face's_outermost_atoms_Å": -4.64, "nearest_neighbours_Å": {"Ni": [2.45, 2.5, 2.5, 2.5], "Si": [2.54, 2.54, 2.54, 2.58, 2.58, 2.58]}, "bader_charge_e": -0.12, "largest_move_of_a_film_atom_Å": 0.17, "it_and_its_neighbours_Å": "Ni 0.00 0.00 -4.64; Ni 0.00 0.00 -7.10; Ni 2.03 -1.17 -3.76; Ni 0.00 2.34 -3.76; Ni -2.03 -1.17 -3.76; Si 0.00 2.11 -6.07; Si -1.83 -1.05 -6.07; Si 1.83 -1.05 -6.07; Si 1.82 1.05 -3.16; Si 0.00 -2.11 -3.16; Si -1.83 1.05 -3.16"}}], "run_times": ["rev-vdW-DF2 single points on a crystal at several volumes in VASP, 3 runs (1 to 3 atoms): 356 to 471 s each on 16 vCPUs (AMD EPYC).", "RPBE single points on a crystal at several volumes in VASP, 3 runs (1 to 3 atoms): 23 to 51 s each on 16 vCPUs (AMD EPYC).", "BEEF-vdW single points on a crystal at several volumes in VASP, 3 runs (1 to 3 atoms): 380 to 430 s each on 16 vCPUs (AMD EPYC).", "r²SCAN+rVV10 single points on a crystal at several volumes in VASP, 3 runs (1 to 3 atoms): 106 to 367 s each on 16 vCPUs (AMD EPYC).", "a search with the learned potential PET-MAD, 5 runs (48 atoms): 31 to 59 s each on 16 vCPUs (AMD EPYC, Intel Xeon).", "rev-vdW-DF2 relaxation of a slab in VASP, with the learned potential PET-MAD choosing the steps, 7 runs (48 atoms): 282 to 459 s each on 16 vCPUs (AMD EPYC).", "rev-vdW-DF2 single point on a slab in VASP, with Bader's charges by critic2, 6 runs (48 atoms): 316 to 416 s each on 16 vCPUs (AMD EPYC, Intel Xeon).", "RPBE, BEEF-vdW and r²SCAN+rVV10 single points on a slab in VASP, 5 runs (48 atoms): 1,618 to 2,311 s each on 16 vCPUs (AMD EPYC).", "rev-vdW-DF2 test for spin in VASP, 5 runs (48 atoms): 600 to 2,642 s each on 16 vCPUs (AMD EPYC)."]}